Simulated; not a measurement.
{"formula": "Ca3Mg2In9", "space_group": "Immm", "property": "plasma frequency and Fermi velocity", "method": {"name": "r²SCAN", "program": "The DFT code and BoltzTraP2 26.3.1", "known_error": "In our tests on 28 metals, its plasma frequencies missed the measured ones by 13% in the median and were mostly too high, most of all in the magnets Fe and FeSn, at 1.7 and 2.6 times the measured."}, "notes": ["BoltzTraP2 interpolated the bands from 2106 irreducible k-points. The sums over the Fermi surface are at 300 K, without spin–orbit coupling. The plasma frequency is Drude's, unscreened. All electrons are taken to have one mean free path λ, which isn't calculated. Correlations that make electrons heavier are left out."], "values": {"plasma_frequency_eV": 4.33, "rms_fermi_velocity_1e5_m_per_s": 7.06, "resistivity_times_mean_free_path_1e-16_ohm_m2": 19.5, "lowest_plasma_frequency_eV": 4.08, "highest_plasma_frequency_eV": 4.73, "resistivity_times_mean_free_path_along_best_axis_1e-16_ohm_m2": 17.3, "resistivity_times_mean_free_path_along_worst_axis_1e-16_ohm_m2": 20.9}, "structure": {"cell": {"a": 4.702, "b": 10.96, "c": 14.155}, "sites": [["Ca", "2a", 0, 0, 0], ["Ca", "4i", 0, 0, 0.2953], ["Mg", "4h", 0, 0.1798, 0.5], ["In", "2d", 0.5, 0, 0.5], ["In", "8l", 0, 0.2897, 0.1478], ["In", "8l", 0, 0.3693, 0.3516]], "relaxed_in": "r²SCAN", "starting_structure": "a calculated one from the Alexandria database"}, "ground_state": {"method": "r²SCAN", "program": "dft", "energy_above_hull_meV_per_atom": 36, "magnetic_order": "none"}, "notes_on_the_results": {"notes": ["The plasma frequency is 4.73 eV along c, 4.14 along a and 4.08 along b, with a root mean square of 4.33. On their own k-mesh, these sums have 0.37 states per eV and atom at the Fermi level.", "The resistivity times λ is 17.3 × 10⁻¹⁶ Ω m² along c, 20.7 along a and 20.9 along b, with a harmonic mean of 19.5."]}, "run_times": {"this_property": ["r²SCAN single point with band energies, 9 runs (14 atoms, 135 k-points): from 7 s (bands at 54 k-points) to 3.2 min (bands at 2,106 k-points) on 16 vCPUs, summing to 9.8 min.", "BoltzTraP2, band interpolation and Boltzmann transport, 5 runs (14 atoms, 6 bands): from 3 s (54 irreducible k-points) to 29 s (2,106 irreducible k-points) on 4 vCPUs (AMD EPYC), summing to 48 s.", "Together these used 2.7 vCPU-hours."]}}